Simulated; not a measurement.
{"material": "amorphous Al₁O₁.₂₉N₀.₁₄ on monolayer MoSe₂", "family": "amorphous insulators on monolayer channels", "design": {"channel": "MoSe2", "host": "Al", "guest": null, "share": 0.4, "nitrogen": 0.1}, "what": "one periodic stack of amorphous Al₁O₁.₂₉N₀.₁₄ and monolayer MoSe₂, with two interfaces", "formula": "Al61Mo12H8N9O82Se24", "method": "A stack is periodic, with one perfect trigonal prismatic sheet of 12 formula units between the two faces of a film of the insulator. The film was melted and quenched alone by the learned potential PET-MAD, with every mass set to 25 u, and four hydrogens on each face, which extra anions balance (two H₂O in an oxide). Restraints kept it within 21 Å, the anions apart, and each hydrogen on an anion near its face. That potential, with D3's dispersion, laid the sheet on the film and set the stack's height. Then r²SCAN+rVV10 relaxed its atoms for up to about eight steps at Γ, and r²SCAN at one other k-point lined up the sheet and the film's middle by the potentials at their atoms. The insulator's edges are medians over 6 cells of the glass alone, which PET-MAD quenched and r²SCAN relaxed. They are from PBE0 with 1/ε∞ of exact exchange, in one snapshot of PET-MAD's zero-point and 300 K vibrations. The sheet is cut from the 2H crystal, as r²SCAN+rVV10 relaxes that. Its edges are the free sheet's in HSE06, each moved as spin–orbit coupling moves r²SCAN's. The code is our DFT code, but for the crystal, the spin–orbit shifts and the glass's ε∞, which are VASP's.", "check_against_measurements": {"summary": "This method failed its check, against 20 barriers for holes by photoemission on MoS₂ and WS₂ of one or more layers. A change of insulator was 1.31 eV off (root mean square), where 0.5 was allowed and predicting no change gives 1.28. The values were 1.0 eV off, and the worst, one each of TiO₂ and ZnO, 2.5 eV. Three changes of channel on silica were 0.95 eV off, against 0.57. Six conduction edges by internal photoemission were from 0.4 eV too low to 1.4 eV too high. These figures are from before hydrogen was tethered to the anions in the melt. The channel's gap, which the barrier for electrons subtracts, is unchecked, as are the density, the permittivity and the bonds.", "properties": {}}, "caveats": ["The barriers rest on the dipoles of the film's faces, which the potential and the assumed amount of hydrogen set, and the standard errors leave that out. The potential feels no long-range field, and nothing keeps a film unpolarised. So a stack's barriers are for the film's middle, between faces whose own can differ by 2 eV. An insulator that is grown on a sheet may meet it quite differently, and its screening of the sheet's gap isn't included.", "A stack has a gap if r²SCAN gives it over 0.3 eV at its one k-point. The others are averaged in, and the mean is unsound if they are the majority.", "By our own rule, a cell is partly crystallised if its cations' strongest Bragg peak is over half a perfect crystal's. Glassy ones have 0.15 to 0.4 of it, and some lie between.", "The hybrid's gaps of these glasses can miss those of real films by about 2 eV either way. Silica's is 9.9 eV against a measured 8.9 (Afanas'ev and Stesmans, 2000).", "The quick quench leaves defects in some films, such as molecules of water, or silicon with under four anions."], "this_stack": {"electron_barrier_ev": 1.251, "hole_barrier_ev": 3.428, "r2scan_gap_at_one_k_point_ev": 1.984}, "mean_of_all_stacks": {"electron_barrier_ev": 1.577, "hole_barrier_ev": 3.103, "percent_with_a_gap": 100.0}, "partly_crystallised": false, "strongest_bragg_peak_of_the_cations": 0.237, "closest_pair_across_without_hydrogen": {"atoms": "Se–O", "angstrom": 2.86}, "hydrogens_on_no_anion": 0, "oxygens_with_two_or_more_hydrogens": 1, "quench_ps": 14.7, "structure_from_learned_potential": {"lattice_angstrom": [[11.46, 0.0, 0.0], [-5.73, 9.924, 0.0], [0.0, 0.0, 26.401]], "sites_fractional": [["Mo", 0.1366, 0.6517, 0.0612], ["Se", 0.8028, 0.3168, 0.9994], ["Se", 0.8044, 0.3187, 0.1244], ["Mo", 0.3017, 0.983, 0.0634], ["Se", 0.9695, 0.6512, 0.9984], ["Se", 0.9707, 0.6514, 0.1242], ["Mo", 0.1364, 0.1511, 0.0621], ["Se", 0.8036, 0.8178, 0.9991], ["Se", 0.8043, 0.8181, 0.1247], ["Mo", 0.303, 0.4851, 0.0618], ["Se", 0.9699, 0.1501, 0.9989], ["Se", 0.9697, 0.1515, 0.1244], ["Mo", 0.4705, 0.8188, 0.062], ["Se", 0.1365, 0.4843, 0.9983], ["Se", 0.1341, 0.4843, 0.123], ["Mo", 0.4698, 0.3182, 0.0626], ["Se", 0.1376, 0.9847, 0.9997], ["Se", 0.1351, 0.9844, 0.1253], ["Mo", 0.6378, 0.6518, 0.062], ["Se", 0.3036, 0.3191, 0.9999], ["Se", 0.3027, 0.3185, 0.1248], ["Mo", 0.8032, 0.984, 0.062], ["Se", 0.4708, 0.6521, 0.9994], ["Se", 0.4712, 0.6524, 0.1239], ["Mo", 0.6367, 0.1506, 0.0624], ["Se", 0.3043, 0.8197, 0.9994], ["Se", 0.3024, 0.8156, 0.1251], ["Mo", 0.8037, 0.4848, 0.0615], ["Se", 0.4679, 0.1489, 0.0017], ["Se", 0.4701, 0.1517, 0.1255], ["Mo", 0.9703, 0.818, 0.0619], ["Se", 0.636, 0.4842, 0.9996], ["Se", 0.6379, 0.4851, 0.1249], ["Mo", 0.9696, 0.3169, 0.0612], ["Se", 0.6373, 0.9854, 0.9992], ["Se", 0.6369, 0.9844, 0.125], ["O", 0.7425, 0.7584, 0.4671], ["Al", 0.4818, 0.0306, 0.5659], ["Al", 0.8358, 0.6922, 0.7748], ["O", 0.4814, 0.5141, 0.4626], ["O", 0.3103, 0.6857, 0.6781], ["Al", 0.833, 0.9037, 0.5175], ["O", 0.4729, 0.6432, 0.6058], ["O", 0.618, 0.4082, 0.5846], ["Al", 0.436, 0.3665, 0.3223], ["Al", 0.2112, 0.29, 0.6158], ["O", 0.9063, 0.4427, 0.8717], ["Al", 0.0301, 0.166, 0.8313], ["O", 0.0512, 0.0427, 0.8616], ["O", 0.1519, 0.7706, 0.7174], ["N", 0.1544, 0.4766, 0.3203], ["O", 0.9752, 0.2302, 0.6752], ["N", 0.6935, 0.7922, 0.3621], ["Al", 0.4665, 0.2537, 0.5799], ["Al", 0.8169, 0.1899, 0.5349], ["O", 0.5886, 0.3842, 0.3048], ["O", 0.157, 0.6012, 0.7984], ["O", 0.8047, 0.0687, 0.3402], ["O", 0.3988, 0.5698, 0.8021], ["O", 0.4373, 0.7311, 0.3554], ["Al", 0.1634, 0.5152, 0.6791], ["Al", 0.9958, 0.7927, 0.5542], ["Al", 0.5714, 0.9258, 0.4917], ["N", 0.2099, 0.9937, 0.4345], ["Al", 0.1363, 0.1189, 0.3095], ["Al", 0.5217, 0.5084, 0.6079], ["O", 0.5028, 0.4497, 0.8622], ["Al", 0.8723, 0.7997, 0.647], ["O", 0.8646, 0.3151, 0.7742], ["O", 0.0079, 0.7736, 0.6232], ["O", 0.087, 0.358, 0.5113], ["O", 0.6942, 0.5459, 0.3902], ["O", 0.8784, 0.1678, 0.8391], ["Al", 0.3157, 0.407, 0.4393], ["Al", 0.5104, 0.5144, 0.7974], ["Al", 0.6581, 0.7639, 0.5947], ["Al", 0.0244, 0.4033, 0.4561], ["Al", 0.481, 0.0332, 0.8014], ["Al", 0.5171, 0.2951, 0.8629], ["O", 0.6664, 0.4272, 0.4806], ["O", 0.4886, 0.9472, 0.6858], ["Al", 0.5492, 0.1346, 0.6817], ["O", 0.6642, 0.3945, 0.8199], ["O", 0.6989, 0.4073, 0.7163], ["O", 0.6143, 0.6072, 0.5476], ["O", 0.5048, 0.4553, 0.6728], ["Al", 0.1077, 0.3472, 0.3716], ["O", 0.1167, 0.3536, 0.8325], ["O", 0.1599, 0.6052, 0.5522], ["Al", 0.5726, 0.8334, 0.3997], ["O", 0.6038, 0.288, 0.9157], ["O", 0.6391, 0.0726, 0.5372], ["O", 0.9435, 0.7608, 0.4068], ["O", 0.0782, 0.6251, 0.2442], ["O", 0.8486, 0.6892, 0.847], ["Al", 0.0788, 0.1962, 0.5125], ["O", 0.9039, 0.535, 0.3369], ["O", 0.1717, 0.8545, 0.5355], ["Al", 0.4486, 0.7697, 0.6341], ["N", 0.2088, 0.4808, 0.4207], ["Al", 0.7802, 0.3843, 0.4506], ["O", 0.6643, 0.8208, 0.2702], ["Al", 0.2302, 0.502, 0.7952], ["O", 0.9079, 0.5803, 0.7793], ["N", 0.6778, 0.2952, 0.3952], ["O", 0.867, 0.6819, 0.7025], ["Al", 0.5933, 0.1137, 0.3963], ["Al", 0.559, 0.426, 0.4298], ["Al", 0.3294, 0.8297, 0.7135], ["O", 0.3972, 0.9066, 0.5011], ["O", 0.1204, 0.8425, 0.8294], ["O", 0.4445, 0.3596, 0.7658], ["N", 0.168, 0.7235, 0.3642], ["Al", 0.2648, 0.7719, 0.5453], ["O", 0.6049, 0.1462, 0.7507], ["O", 0.2274, 0.25, 0.68], ["Al", 0.8865, 0.3007, 0.6515], ["O", 0.7173, 0.1649, 0.6617], ["Al", 0.011, 0.6756, 0.6767], ["O", 0.2021, 0.2351, 0.4632], ["O", 0.9567, 0.2665, 0.4085], ["O", 0.3489, 0.8774, 0.7774], ["Al", 0.5491, 0.6962, 0.3177], ["O", 0.4444, 0.1914, 0.7062], ["Al", 0.8962, 0.9834, 0.7412], ["Al", 0.9953, 0.6418, 0.3917], ["O", 0.3345, 0.1949, 0.8966], ["O", 0.8943, 0.9364, 0.6804], ["Al", 0.0847, 0.4384, 0.5682], ["O", 0.0373, 0.1375, 0.7645], ["O", 0.1787, 0.432, 0.6214], ["O", 0.1106, 0.1727, 0.5731], ["O", 0.4959, 0.1383, 0.6164], ["Al", 0.8487, 0.0866, 0.4112], ["O", 0.8404, 0.8462, 0.581], ["O", 0.4335, 0.9988, 0.3789], ["O", 0.61, 0.0353, 0.8333], ["O", 0.4981, 0.7587, 0.4584], ["Al", 0.0678, 0.5816, 0.3062], ["O", 0.9925, 0.912, 0.5063], ["Al", 0.8114, 0.9242, 0.3146], ["Al", 0.7702, 0.7213, 0.4048], ["O", 0.1846, 0.4309, 0.7314], ["O", 0.129, 0.2059, 0.3647], ["O", 0.8899, 0.0887, 0.5102], ["Al", 0.0993, 0.257, 0.7164], ["Al", 0.2877, 0.9866, 0.494], ["Al", 0.5623, 0.2854, 0.7647], ["Al", 0.2408, 0.1609, 0.4034], ["Al", 0.3903, 0.3076, 0.7041], ["Al", 0.1668, 0.7553, 0.7906], ["N", 0.3973, 0.3296, 0.393], ["N", 0.9822, 0.4925, 0.6784], ["Al", 0.2607, 0.6229, 0.3724], ["Al", 0.2711, 0.4464, 0.2788], ["O", 0.443, 0.5263, 0.3048], ["O", 0.6966, 0.6593, 0.6406], ["O", 0.4063, 0.1244, 0.5313], ["O", 0.6606, 0.6114, 0.7601], ["Al", 0.6747, 0.551, 0.6972], ["Al", 0.6795, 0.0006, 0.6843], ["Al", 0.8303, 0.5216, 0.8419], ["Al", 0.2601, 0.9295, 0.3735], ["O", 0.4514, 0.1654, 0.816], ["Al", 0.9929, 0.8751, 0.8405], ["O", 0.8455, 0.3057, 0.4874], ["O", 0.6473, 0.8453, 0.5323], ["O", 0.9305, 0.9925, 0.4187], ["Al", 0.7144, 0.5261, 0.5377], ["O", 0.9052, 0.8683, 0.7822], ["O", 0.9563, 0.5134, 0.437], ["Al", 0.7188, 0.4296, 0.3469], ["O", 0.9089, 0.3119, 0.5844], ["Al", 0.8638, 0.4436, 0.7375], ["Al", 0.7432, 0.1278, 0.792], ["Al", 0.0237, 0.9186, 0.441], ["O", 0.3946, 0.8556, 0.5913], ["O", 0.2769, 0.5204, 0.2221], ["O", 0.883, 0.6309, 0.5354], ["Al", 0.5753, 0.6775, 0.4928], ["O", 0.2713, 0.2856, 0.2847], ["Al", 0.9545, 0.3507, 0.8347], ["N", 0.6613, 0.0106, 0.4276], ["O", 0.7572, 0.0163, 0.7437], ["O", 0.9727, 0.0024, 0.2905], ["O", 0.6316, 0.8722, 0.6392], ["O", 0.2234, 0.0492, 0.341], ["O", 0.375, 0.3409, 0.5908], ["H", 0.3332, 0.522, 0.1948], ["H", 0.86, 0.1499, 0.3214], ["H", 0.66, 0.8275, 0.2339], ["H", 0.1381, 0.6061, 0.2248], ["H", 0.335, 0.1377, 0.9235], ["H", 0.4351, 0.4559, 0.8816], ["H", 0.6824, 0.2827, 0.9068], ["H", 0.2507, 0.1386, 0.8775]]}, "structure_after_r2scan": {"lattice_angstrom": [[11.46, 0.0, 0.0], [-5.73, 9.924, 0.0], [0.0, 0.0, 26.401]], "sites_fractional": [["Mo", 0.1164, 0.6491, 0.0644], ["Se", 0.7846, 0.3151, 0.0024], ["Se", 0.7844, 0.3166, 0.1279], ["Mo", 0.2821, 0.981, 0.0662], ["Se", 0.9499, 0.6492, 0.0013], ["Se", 0.95, 0.649, 0.1275], ["Mo", 0.117, 0.1491, 0.0651], ["Se", 0.7847, 0.8165, 0.0012], ["Se", 0.7835, 0.8157, 0.1275], ["Mo", 0.2832, 0.4832, 0.0647], ["Se", 0.951, 0.1491, 0.0016], ["Se", 0.9499, 0.1487, 0.1278], ["Mo", 0.4508, 0.8175, 0.0643], ["Se", 0.1165, 0.4823, 0.0013], ["Se", 0.1153, 0.4824, 0.127], ["Mo", 0.4503, 0.3164, 0.0652], ["Se", 0.1179, 0.9828, 0.0022], ["Se", 0.1155, 0.9818, 0.1285], ["Mo", 0.6187, 0.6493, 0.064], ["Se", 0.2832, 0.3168, 0.0023], ["Se", 0.2835, 0.3165, 0.1279], ["Mo", 0.7836, 0.9824, 0.0645], ["Se", 0.4506, 0.6497, 0.0014], ["Se", 0.4542, 0.6519, 0.1259], ["Mo", 0.6175, 0.1493, 0.0652], ["Se", 0.2833, 0.8169, 0.0018], ["Se", 0.2833, 0.8138, 0.1281], ["Mo", 0.7835, 0.4823, 0.0645], ["Se", 0.4481, 0.1465, 0.0039], ["Se", 0.4505, 0.1496, 0.1284], ["Mo", 0.9503, 0.8159, 0.0647], ["Se", 0.6166, 0.4815, 0.0014], ["Se", 0.6178, 0.4832, 0.1276], ["Mo", 0.9505, 0.3155, 0.0647], ["Se", 0.6176, 0.984, 0.0013], ["Se", 0.6174, 0.9824, 0.1278], ["O", 0.7467, 0.7582, 0.466], ["Al", 0.4868, 0.0308, 0.5653], ["Al", 0.8404, 0.6922, 0.7744], ["O", 0.4855, 0.5138, 0.4619], ["O", 0.3149, 0.6862, 0.6773], ["Al", 0.8377, 0.904, 0.5168], ["O", 0.4786, 0.6447, 0.6053], ["O", 0.6239, 0.4088, 0.5841], ["Al", 0.4391, 0.3655, 0.3212], ["Al", 0.2168, 0.291, 0.6152], ["O", 0.9103, 0.442, 0.8708], ["Al", 0.0346, 0.1658, 0.831], ["O", 0.0525, 0.0413, 0.8613], ["O", 0.1568, 0.7717, 0.7163], ["N", 0.1584, 0.4773, 0.3204], ["O", 0.9791, 0.2296, 0.6746], ["N", 0.6974, 0.7927, 0.3608], ["Al", 0.4723, 0.2547, 0.5796], ["Al", 0.8218, 0.1896, 0.5344], ["O", 0.5911, 0.3811, 0.3044], ["O", 0.1641, 0.6046, 0.7965], ["O", 0.8066, 0.068, 0.3388], ["O", 0.4035, 0.5722, 0.8006], ["O", 0.4412, 0.7297, 0.3549], ["Al", 0.1682, 0.5161, 0.6787], ["Al", 0.9995, 0.7932, 0.5538], ["Al", 0.5761, 0.9254, 0.4911], ["N", 0.2143, 0.9937, 0.4334], ["Al", 0.1404, 0.119, 0.3083], ["Al", 0.5275, 0.5097, 0.6073], ["O", 0.5093, 0.4526, 0.8611], ["Al", 0.877, 0.7988, 0.6466], ["O", 0.8686, 0.3143, 0.7735], ["O", 0.0123, 0.773, 0.6224], ["O", 0.0911, 0.3569, 0.5108], ["O", 0.6978, 0.5457, 0.3893], ["O", 0.8821, 0.1664, 0.8383], ["Al", 0.3193, 0.4063, 0.439], ["Al", 0.5149, 0.5165, 0.7967], ["Al", 0.6634, 0.7645, 0.5941], ["Al", 0.029, 0.4026, 0.4556], ["Al", 0.4854, 0.0336, 0.8014], ["Al", 0.5218, 0.2967, 0.8631], ["O", 0.6702, 0.4264, 0.4797], ["O", 0.4933, 0.9463, 0.6851], ["Al", 0.5534, 0.1342, 0.6814], ["O", 0.6693, 0.394, 0.8198], ["O", 0.7037, 0.407, 0.7157], ["O", 0.6192, 0.6072, 0.5468], ["O", 0.5099, 0.4551, 0.6721], ["Al", 0.1109, 0.3463, 0.3709], ["O", 0.1205, 0.354, 0.8313], ["O", 0.1654, 0.6055, 0.5504], ["Al", 0.5767, 0.8332, 0.3988], ["O", 0.6031, 0.2863, 0.9168], ["O", 0.6439, 0.0719, 0.5366], ["O", 0.9475, 0.7612, 0.4056], ["O", 0.0797, 0.6284, 0.2445], ["O", 0.8536, 0.6895, 0.8464], ["Al", 0.0838, 0.1953, 0.512], ["O", 0.9075, 0.5351, 0.3364], ["O", 0.1765, 0.8556, 0.5353], ["Al", 0.4548, 0.7718, 0.6339], ["N", 0.2118, 0.4793, 0.4203], ["Al", 0.7846, 0.3835, 0.4499], ["O", 0.666, 0.8204, 0.2692], ["Al", 0.2345, 0.5033, 0.7945], ["O", 0.9117, 0.5798, 0.7786], ["N", 0.6827, 0.2946, 0.3944], ["O", 0.8715, 0.6812, 0.7016], ["Al", 0.5969, 0.113, 0.3957], ["Al", 0.5626, 0.4257, 0.429], ["Al", 0.3341, 0.8296, 0.713], ["O", 0.4016, 0.9068, 0.5], ["O", 0.1239, 0.8434, 0.8285], ["O", 0.451, 0.3613, 0.7651], ["N", 0.1717, 0.7225, 0.3634], ["Al", 0.27, 0.7728, 0.5444], ["O", 0.6092, 0.1462, 0.7504], ["O", 0.2324, 0.251, 0.6794], ["Al", 0.8912, 0.3008, 0.6508], ["O", 0.7219, 0.1653, 0.6611], ["Al", 0.0158, 0.6753, 0.6759], ["O", 0.2062, 0.2345, 0.4624], ["O", 0.9606, 0.2654, 0.4079], ["O", 0.353, 0.8797, 0.7764], ["Al", 0.5526, 0.6962, 0.3164], ["O", 0.4489, 0.1914, 0.7057], ["Al", 0.9015, 0.9834, 0.7404], ["Al", 0.999, 0.6415, 0.3912], ["O", 0.3409, 0.2017, 0.8969], ["O", 0.8988, 0.9361, 0.6795], ["Al", 0.0896, 0.4389, 0.5675], ["O", 0.0421, 0.1375, 0.7638], ["O", 0.1833, 0.4324, 0.6207], ["O", 0.1173, 0.1729, 0.5724], ["O", 0.501, 0.1383, 0.6158], ["Al", 0.8528, 0.0862, 0.4096], ["O", 0.8458, 0.8448, 0.58], ["O", 0.4376, 0.9984, 0.3774], ["O", 0.6132, 0.0307, 0.8321], ["O", 0.5032, 0.7589, 0.4577], ["Al", 0.0719, 0.5816, 0.3059], ["O", 0.9968, 0.9116, 0.5054], ["Al", 0.8141, 0.9243, 0.3124], ["Al", 0.7742, 0.7215, 0.4037], ["O", 0.1887, 0.4309, 0.7306], ["O", 0.1329, 0.2055, 0.3638], ["O", 0.8949, 0.0885, 0.5103], ["Al", 0.1035, 0.2571, 0.7157], ["Al", 0.2918, 0.9877, 0.4935], ["Al", 0.5673, 0.2856, 0.7648], ["Al", 0.2451, 0.1609, 0.4022], ["Al", 0.3951, 0.3079, 0.7038], ["Al", 0.1718, 0.7576, 0.7899], ["N", 0.4012, 0.3302, 0.3922], ["N", 0.9867, 0.4922, 0.6776], ["Al", 0.2639, 0.6213, 0.3722], ["Al", 0.275, 0.4471, 0.2783], ["O", 0.447, 0.5258, 0.3046], ["O", 0.7014, 0.6591, 0.6398], ["O", 0.4119, 0.1254, 0.5306], ["O", 0.6653, 0.6117, 0.7591], ["Al", 0.6794, 0.5501, 0.6967], ["Al", 0.6868, 0.0018, 0.6833], ["Al", 0.8352, 0.5221, 0.8414], ["Al", 0.2638, 0.929, 0.3723], ["O", 0.4567, 0.1663, 0.8161], ["Al", 0.9955, 0.8747, 0.8402], ["O", 0.8496, 0.3048, 0.4867], ["O", 0.6526, 0.8453, 0.5316], ["O", 0.9337, 0.9918, 0.4178], ["Al", 0.7192, 0.5258, 0.5368], ["O", 0.9098, 0.868, 0.7812], ["O", 0.9608, 0.5128, 0.4363], ["Al", 0.7225, 0.4286, 0.3461], ["O", 0.914, 0.312, 0.5836], ["Al", 0.8683, 0.4432, 0.7372], ["Al", 0.7469, 0.1256, 0.7914], ["Al", 0.0275, 0.9186, 0.44], ["O", 0.4003, 0.8562, 0.5903], ["O", 0.2802, 0.528, 0.2237], ["O", 0.8877, 0.6313, 0.5343], ["Al", 0.58, 0.6772, 0.4922], ["O", 0.2747, 0.2858, 0.2839], ["Al", 0.9571, 0.3484, 0.8343], ["N", 0.6659, 0.0105, 0.427], ["O", 0.7625, 0.0162, 0.7428], ["O", 0.9765, 0.0022, 0.2899], ["O", 0.6381, 0.8739, 0.638], ["O", 0.2282, 0.05, 0.34], ["O", 0.3808, 0.3424, 0.5899], ["H", 0.3379, 0.5379, 0.1957], ["H", 0.8551, 0.1494, 0.3192], ["H", 0.6589, 0.8256, 0.2329], ["H", 0.1394, 0.6125, 0.2237], ["H", 0.3466, 0.1548, 0.9266], ["H", 0.4468, 0.4627, 0.8825], ["H", 0.6896, 0.2949, 0.9098], ["H", 0.2569, 0.1391, 0.8793]]}, "definitions": "The barrier for holes is the channel's valence edge less the insulator's, and that for electrons is the insulator's conduction edge less the channel's. By our own rule, the glass's valence edge passes over one filled level for every 20 anions, which in oxides usually puts it 0.2 to 0.7 eV under the highest, and with nitrogen can put it further. Its conduction edge passes over up to as many empty levels that are spread over fewer than ten atoms.", "run_times": ["r²SCAN and HSE06 on the channel in our DFT code, 2 runs (3 to 12 atoms): 10 to 58 s each on 16 vCPUs (AMD EPYC).", "melt, quench and vibrations of the glass with PET-MAD, 6 runs (124 atoms): 1,336 to 3,092 s each on 4 vCPUs (AMD EPYC, Intel Xeon).", "r²SCAN relaxation of the glass in our DFT code, 6 runs (124 atoms): 96 to 401 s each on 16 vCPUs (AMD EPYC, Intel Xeon).", "levels of the glass in our DFT code, once with HSE06 and twice with dielectric-dependent PBE0, 6 runs (124 atoms): 102 to 258 s each on 16 vCPUs (AMD EPYC, Intel Xeon).", "melt and quench of the film with PET-MAD, 16 runs (160 atoms): 1,714 to 3,637 s each on 4 vCPUs (AMD EPYC).", "relaxation of the sheet on the film with PET-MAD and D3, 16 runs (196 atoms): 605 to 812 s each on 4 vCPUs (AMD EPYC).", "r²SCAN+rVV10 relaxation of the stack in our DFT code, 16 runs (196 atoms): 85 to 133 s each on 16 vCPUs (AMD EPYC, Intel Xeon)."]}